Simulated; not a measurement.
{"formula": "Sr2PtSn6", "space_group": "Amm2", "property": "electric field gradients and quadrupole couplings", "method": {"name": "r²SCAN", "program": "dft", "known_error": "These runs use's own PAW data, which differ from the ground state's."}, "notes": ["The gradients are for atoms at rest. Vzz is the tensor's principal value of largest size. A coupling is the size of eQVzz/h, for the isotope's tabulated quadrupole moment Q (Stone, IAEA, INDC(NDS)-0833, 2021). A site's number counts its element's sites in the structure's order.", "Spin–orbit coupling is left out, which can move the gradients at and beside Pt and Sn. In our tests it moved some heavy elements' by next to nothing, and Bi's in Bi₂Se₃ by over half.", "We haven't compared a gradient at Pt with measurement, so the known error doesn't cover it.", "The remaining notes are on the crystal's structure and ground state.", "r²SCAN puts grey tin, the reference for Sn, about 0.1 eV per atom too far below white tin, the metal (against the real difference in Mehl et al., arXiv:2010.07168). So a metal's formation energy can be about 0.1 eV too high for each Sn atom, as our fit to measured intermetallics also finds, with a wide scatter. That changes its energy above the hull only where elemental Sn is a competing phase."], "values": {"sites": {"Sr1": {"Vzz_1e21_V_per_m2": 2.83, "asymmetry": 0.45, "isotope": "87Sr", "quadrupole_coupling_size_MHz": 20.9, "highest_NQR_line_MHz": 3.43}, "Sr2": {"Vzz_1e21_V_per_m2": 1.42, "asymmetry": 0.76, "isotope": "87Sr", "quadrupole_coupling_size_MHz": 10.5, "highest_NQR_line_MHz": 1.67}, "Pt": {"Vzz_1e21_V_per_m2": -10.2, "asymmetry": 0.32, "Vzz_axis": "along c (towards a neighbouring Sn)"}, "Sn1": {"Vzz_1e21_V_per_m2": 15.2, "asymmetry": 0.57}, "Sn2": {"Vzz_1e21_V_per_m2": -13.3, "asymmetry": 0.28}, "Sn3": {"Vzz_1e21_V_per_m2": 15.5, "asymmetry": 0.66}, "Sn4": {"Vzz_1e21_V_per_m2": -13.6, "asymmetry": 0.55}, "Sn5": {"Vzz_1e21_V_per_m2": -6.31, "asymmetry": 0.06}, "Sn6": {"Vzz_1e21_V_per_m2": 8.21, "asymmetry": 0.66}}}, "structure": {"cell": {"a": 4.578, "b": 4.503, "c": 25.294}, "sites": [["Sr", "2a", 0, 0, 0], ["Sr", "2a", 0, 0, 0.3313], ["Pt", "2b", 0.5, 0, 0.5527], ["Sn", "2a", 0, 0, 0.6096], ["Sn", "2a", 0, 0, 0.7231], ["Sn", "2b", 0.5, 0, 0.1111], ["Sn", "2b", 0.5, 0, 0.2249], ["Sn", "2b", 0.5, 0, 0.4488], ["Sn", "2b", 0.5, 0, 0.8807]], "relaxed_in": "r²SCAN", "starting_structure": "a calculated one from the Alexandria database"}, "ground_state": {"method": "r²SCAN", "program": "dft", "energy_above_hull_meV_per_atom": 50, "magnetic_order": "none"}, "notes_on_the_results": {"notes": ["By Löwdin's projections in the DFT code, Pt's d orbitals hold 9.11 electrons, and dxy + dx²−y² − (dxz + dyz)/2 − dz² is −0.04, with z along the axis of Vzz. These counts move charge from anions to cations, so they compare only between sites with like neighbours, and to about 0.03 electron. A positive imbalance makes Vzz more positive, but uneven p orbitals, which aren't counted, often outweigh it.", "The gradient at Pt is what is left of large parts that cancel.", "At Sr1, Sr2, Sn1, Sn2, Sn3, Sn4, Sn5 and Sn6, a coarser mesh of k-points may change the gradient by up to a quarter, or by 0.04 × 10²¹ V/m² where it is small."]}, "run_times": {"this_property": ["r²SCAN single point with electric field gradients (9 atoms, 1,600 k-points): 5.1 min on 4 vCPUs (Intel Xeon).", "r²SCAN single point with electric field gradients on a coarser k-mesh as a check (9 atoms, 720 k-points): 2.8 min on 4 vCPUs (Intel Xeon).", "r²SCAN single point (9 atoms, 432 k-points): 84 s on 4 vCPUs (Intel Xeon).", "Together these used 37 vCPU-minutes."]}}